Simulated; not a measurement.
{"formula": "LaPtGe", "space_group": "I4_1md", "property": "orbital make-up of the electronic states", "method": {"name": "r²SCAN, with Löwdin's projections of the states", "program": "our DFT code", "known_error": "In our tests on 61 crystals, our DFT code and VASP agreed within 0.05 eV on a centre and 1 point on a share nine times in ten, but another choice of orbitals often changes a share by 10 to 60% of itself, and typically moves a centre by 0.1 eV, or by 0.3 for an early metal's d and 0.7 for a metal's p."}, "notes": ["Our DFT code projects the states on free atoms' orbitals, made orthogonal by Löwdin's method, and our own script averages over energy, so counts and shares are approximate.", "A shell's centre is the mean energy of the middle 80% of its filled states, over all its element's atoms, and its marks are the means around their 10% and 90% points. Its count includes its share of the bonds, so a formally empty shell has one too.", "Energies are from the Fermi level, and states are counted down to −12 eV, or −17 for La 5d, Ge 4s and Ge 4p. A shell may have gaps between its marks, so its centre is a mean and needn't be a level. Weight in a distant band can pull a mark far out, and the centre too.", "Densities of states are of both spins, and are converged to about 5%, except beside narrow peaks and in dips. Those at the Fermi level are averaged over about 0.1 eV, so beside a steep edge they take in its tail.", "The rest of the states lies in shells that aren't named, such as most elements' outer s, or in no orbital, as between the atoms. Most metals' empty p shells aren't projected on, so their neighbours' counts and shares take in part of that weight.", "The d shell of La is wide enough to take in part of the neighbours' states, so its weight in the filled states and at the Fermi level can be too high.", "The f shell of La is empty in the free atom, so its count is mixed in from other states, and its weight in the filled states and at the Fermi level depends much on the projection.", "These states are calculated without spin–orbit coupling, which would split Pt 5d."], "structure": {"cell": {"a": 4.289, "c": 15.046}, "sites": [["La", "4a", 0, 0, 0], ["Pt", "4a", 0, 0, 0.4147], ["Ge", "4a", 0, 0, 0.5808]], "relaxed_in": "r²SCAN", "starting_structure": "a calculated one from the Materials Project"}, "values": {"filled_shells": {"La 5d": {"electrons_per_atom": 1.9, "centre_eV": -2.62, "lower_mark_eV": -7.2, "upper_mark_eV": -0.4}, "La 4f": {"electrons_per_atom": 0.2, "centre_eV": -1.86, "lower_mark_eV": -4.7, "upper_mark_eV": -0.2}, "Pt 5d": {"electrons_per_atom": 9.0, "centre_eV": -3.55, "lower_mark_eV": -4.8, "upper_mark_eV": -2.1}, "Ge 4s": {"electrons_per_atom": 1.4, "centre_eV": -8.77, "lower_mark_eV": -9.6, "upper_mark_eV": -3.5}, "Ge 4p": {"electrons_per_atom": 2.9, "centre_eV": -2.73, "lower_mark_eV": -5.2, "upper_mark_eV": -0.4}}, "states_at_the_fermi_level_per_eV_per_atom": 0.57, "mean_states_per_eV_per_atom_in_ranges_from_the_fermi_level": {"−1.5 to 0 eV": 0.67, "−0.3 to 0 eV": 0.53, "0 to 0.3 eV": 0.61, "0 to 1.5 eV": 0.6}, "shares_at_the_fermi_level_percent": {"Ge 4p": 37, "La 5d": 33, "Pt 5d": 17, "La 4f": 5, "Ge 4s": 1, "the rest": 7}, "states_at_the_fermi_level_per_eV_per_atom_of_its_element": {"La 5d": 0.56, "La 4f": 0.093, "Pt 5d": 0.29, "Ge 4s": 0.016, "Ge 4p": 0.63}}, "ground_state": {"method": "r²SCAN", "program": "our DFT code", "energy_above_hull_meV_per_atom": 0, "magnetic_order": "none"}, "notes_on_the_results": {"notes": ["Within 1.5 eV of the Fermi level the density of states, per eV and atom and averaged over about 0.1 eV, is highest (1.03) at −0.85 eV. It stays above half of that from −1.43 to −0.28 eV. Within 1.5 eV of the Fermi level it is lowest (0.37) at the lower end of that range."]}, "run_times": {"this_property": ["Our DFT code, r²SCAN single point with density of states (6 atoms, 9×9×9 k-mesh, 16×16×16 k-mesh for the density of states): 75 s on 16 vCPUs (Intel Xeon)."]}}